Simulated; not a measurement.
{"material": "amorphous In₆₆Al₁₆Ga₁₁Sn₇ oxide", "nominal_atomic_percent": {"Al": 6.31, "Ga": 4.34, "In": 26.04, "O": 60.55, "Sn": 2.76}, "how_its_cells_were_made": "The learned potential PET-MAD-S 1.6 cooled 6 melts of about 100 atoms (starting temperature 3200 to 3600 K) at 69 to 79 K/ps, with its pressure corrected to DFT's, to 45% of their starting temperature, and then to 300 K in a few ps. VASP, in r²SCAN+rVV10 without spin, then relaxed each glass's atoms and volume at 0 K. Springs kept the hot anions from pairing. So fast a quench leaves more disorder than a real glass has, and the composition may really crystallise or unmix.", "cells": 6, "density": {"method": "The volume that VASP's r²SCAN+rVV10 gave after the learned potential's quench.", "known_error": "It was 4% from the measured density (root mean square) in 45 oxide glasses and dense films.", "g_per_cm3": 6.09}, "thermal_conductivity": {"method": "Calculated by the harmonic theory of Allen and Feldman, in r²SCAN+rVV10 without spin, by our plane-wave PAW DFT code. That relaxed each cell's atoms again at its volume, to 0.003 eV/Å, and found its force constants by perturbation theory, at 500 eV and Γ. They were interpolated to 4×4×4 wavevectors, with the long-ranged forces of the Born charges. A mode's diffusivity sums its couplings to the others by the heat flux, and we gave that sum's delta function a Gaussian's standard deviation of 1.1 meV, which is four spacings of the lower half of the modes. The modes have Bose–Einstein statistics, and the structure is frozen at every temperature. Anharmonicity, the long free paths of sound waves, any electrons' heat and a film's interfaces are left out.", "known_error": "It usually reads low, and it failed its check on films. For about 55 bulk oxide glasses at room temperature, it gave a median 0.8 of the measured value, and 0.65 to 1.1 for eight in ten. About a quarter of those were measured as diffusivities, which we multiplied by our own heat capacities. For 19 oxide and nitride films the median was 0.8 too, but that range was 0.5 to 1.6, and it predicted the changes between one laboratory's films no better than assuming none. In–Zn and In–Ga–Zn oxides read 0.45 to 0.75, and no oxide of Hf or Zr could be checked. Other temperatures are nearly unchecked, and the cold values can be much lower still, as Si₃N₄'s was at 100 K.", "numerical_tests": "In tests on three to fourteen oxide cells each, other k-points, a higher cutoff or HSE06 moved the value at 300 K by under 2%. Twice the atoms moved Al₂O₃'s by 2%, and SiO₂'s by −1 ± 8%. VASP's force constants, with our own sum, agreed within 3% in two cells.", "at_300_k_w_per_m_k": 0.73, "its_standard_error_over_the_cells": 0.02, "by_cell_at_300_k_w_per_m_k": {"1": 0.722, "2": 0.759, "3": 0.68, "4": 0.795, "5": 0.701, "6": 0.721}, "thermal_diffusivity_at_300_k_mm2_per_s": 0.299, "by_temperature_w_per_m_k": {"100 K": 0.409, "150 K": 0.536, "200 K": 0.625, "250 K": 0.687, "300 K": 0.73, "400 K": 0.783, "500 K": 0.811, "600 K": 0.829}}, "minimum_thermal_conductivity": {"method": "Cahill and Pohl's formula, for comparison, with the speeds of sound from Voigt's averages of VASP's r²SCAN+rVV10 elastic constants. For those a learned potential proposed how the ions follow a strain.", "known_error": "For about 75 oxides and nitrides, the value at 300 K was a median 1.0 times the measured one, and 0.7 to 1.6 for eight in ten. Such cells' Young's moduli average about a fifth under the measured ones, so the speeds are probably a tenth low.", "longitudinal_and_transverse_speeds_km_per_s": [4.99, 2.57], "at_300_k_w_per_m_k": 0.92, "at_high_temperature_w_per_m_k": 1.0}, "thermodynamics": {"method": "Our harmonic sums over the same r²SCAN+rVV10 modes of our DFT code, at constant volume.", "known_error": "They weren't checked against measurements. They leave out anharmonicity, expansion, the glass transition and the configurational entropy.", "heat_capacity_j_per_g_k": {"100 K": 0.174, "150 K": 0.255, "200 K": 0.318, "250 K": 0.365, "300 K": 0.4, "400 K": 0.444, "500 K": 0.47, "600 K": 0.485}, "vibrational_entropy_at_300_k_j_per_k_and_mole_of_atoms": 20.8, "zero_point_energy_mev_per_atom": 66.5}, "vibrations": {"method": "Our sums over the same harmonic r²SCAN+rVV10 modes and Allen–Feldman diffusivities of our DFT code, with the cells pooled. A participation ratio is 1 where all atoms share a mode's energy equally.", "known_error": "They weren't checked against measurements. In four cells of various glasses, VASP's wavenumbers agreed within about 5 cm⁻¹ (root mean square). So small a cell describes the lowest band poorly, and overstates a localised mode's participation ratio.", "columns": ["per cent of the modes", "their mean diffusivity in mm²/s", "per cent of the conductivity at 300 K", "their mean participation ratio at Γ", "per cent of the infrared intensity at Γ, by the Born charges of every cell"], "by_wavenumber_per_cm": {"0 to 50": [1.9, 0.807, 6.7, 0.15, 0.4], "50 to 100": [8.7, 0.472, 17.9, 0.25, 1.2], "100 to 150": [10.9, 0.402, 18.6, 0.3, 2.3], "150 to 200": [9.4, 0.344, 13.3, 0.36, 4.4], "200 to 250": [8.1, 0.27, 8.7, 0.36, 5.5], "250 to 300": [7.4, 0.223, 6.2, 0.36, 7.4], "300 to 350": [6.6, 0.208, 5.0, 0.3, 8.0], "350 to 400": [6.2, 0.21, 4.4, 0.28, 8.9], "400 to 450": [6.1, 0.222, 4.2, 0.27, 9.8], "450 to 500": [6.1, 0.243, 4.3, 0.27, 12.6], "500 to 550": [6.3, 0.22, 3.7, 0.25, 10.4], "550 to 600": [5.7, 0.201, 2.8, 0.23, 7.7], "600 to 650": [5.2, 0.176, 2.0, 0.18, 6.5], "650 to 700": [4.1, 0.148, 1.2, 0.13, 4.5], "700 to 750": [3.1, 0.091, 0.5, 0.08, 3.7], "750 to 800": [2.3, 0.093, 0.3, 0.08, 3.2], "800 to 850": [1.3, 0.073, 0.1, 0.05, 2.6], "850 to 900": [0.5, 0.032, 0.0, 0.03, 0.9], "900 to 950": [0.1, 0.021, 0.0, 0.02, 0.3]}}, "dielectric_response": {"method": "Perturbation theory in r²SCAN+rVV10 by our DFT code, on a shifted 2×2×2 mesh, with the ions' part from the harmonic modes at Γ. One soft mode can dominate that part in a cell, so these are medians over every cell.", "known_error": "These weren't themselves checked against measurements. In 356 oxide cells both constants were a median 2% above those of a method in VASP, whose static constant erred by about 25% against measured oxides. That one was 1.6 to 1.8 times too high for five of nine films with much La or Zr, and only 0.4 to 0.6 of the four highest measured constants, those of Nb₂O₅, SrTa₂O₆, LaLuO₃ and a bismuth borate.", "electronic_dielectric_constant": 4.08, "static_dielectric_constant": 15.0, "mean_born_charges_e": {"Al": 2.8, "Ga": 2.95, "In": 3.22, "O": -2.07, "Sn": 3.95}}, "run_times": ["r²SCAN+rVV10 relaxation, perturbation theory with a field and Allen–Feldman sums in our DFT code, 6 runs (99 to 101 atoms): 560 to 638 s each on 16 vCPUs (AMD EPYC)."]}